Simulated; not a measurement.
{"material": "amorphous Al₀.₉Mg₀.₁O₁.₄₅ on SiGe", "family": "amorphous insulators on silicon, germanium and other cubic channels", "design": {"channel": "SiGe", "host": "Al", "guest": "Mg", "share": 0.1, "nitrogen": 0}, "what": "one periodic stack of amorphous Al₀.₉Mg₀.₁O₁.₄₅ and SiGe(001), with two interfaces", "formula": "Al54Mg6Ge44O103Si44", "method": "A stack is periodic, with two abrupt interfaces on SiGe(001), and has no native oxide, interlayer, hydrogen or fixed charge. The insulator has just enough extra anions to take the electrons of the faces' cut bonds. The channel is an unstrained, ordered cell of eight atoms, and not a random alloy. The insulator was melted and quenched between the faces by the learned potential PET-MAD, with every mass set to 25 u, under restraints that keep the channel whole, its back bonds free of anions, the anions apart and the film unpolarised. Then r²SCAN relaxed it for up to about eight steps at one k-point, with the channel's inner planes held, and lined up the two sides by the potentials at their atoms. The insulator's edges are medians over 6 cells of the glass alone, which PET-MAD quenched and r²SCAN relaxed. They are from PBE0 with 1/ε∞ of exact exchange, in one snapshot of PET-MAD's zero-point and 300 K vibrations. The channel's edges are HSE06's at r²SCAN's lattice, with the valence edge raised as spin–orbit coupling raises r²SCAN's. The code is our DFT code, but for the channel's lattice and spin–orbit shift and the glass's ε∞, which are VASP's.", "check_against_measurements": {"summary": "This method failed its check, against internal photoemission from one group on 12 channels and photoemission from seven groups on silicon. Between channels, a change in the insulator's conduction edge over the channel's valence edge was 0.68 eV off (root mean square), where 0.5 was allowed and predicting no change gives 0.70. A change of insulator was 0.69 eV off for electrons, against 0.64, and 0.87 for holes, against 0.92. Without silica, both were about twice as far off as predicting no change. Against internal photoemission, the conduction edges of insulators other than silica lay 0.5 eV too low on silicon, on average, and 0.5 eV too high on germanium. Barriers for holes were 0.7 eV too high on average, and Al₂O₃'s and HfO₂'s on silicon 0.9 to 2.3 eV too high. Nine of the alloy channels weren't compared, SiGe among them. The channel's gap, which the barrier for electrons subtracts, is unchecked, as are the density, the permittivity and the bonds.", "properties": {}}, "caveats": ["The potential feels no long-range field, and it sets where the ions near the interface end up, and so the interface's dipole. Melting eight pairs again in r²SCAN moved their mean barriers by up to 0.7 eV, and the standard errors leave that out.", "A stack has a gap if r²SCAN gives it over 0.3 eV at its one k-point. The others are averaged in, and the mean is unsound if they are the majority.", "By our own rule, a cell is partly crystallised if its cations' strongest Bragg peak is over half a perfect crystal's. Glassy ones have 0.15 to 0.4 of it, and some lie between.", "The hybrid's gaps of these glasses can miss those of real films by about 2 eV either way. Silica's is 9.9 eV against a measured 8.9 (Afanas'ev and Stesmans, 2000)."], "this_stack": {"electron_barrier_ev": 2.52, "hole_barrier_ev": 3.682, "r2scan_gap_at_one_k_point_ev": 0.366}, "mean_of_all_stacks": {"electron_barrier_ev": 1.833, "hole_barrier_ev": 4.37, "percent_with_a_gap": 100.0}, "partly_crystallised": false, "strongest_bragg_peak_of_the_cations": 0.183, "mean_atom_of_the_channel_faces": {"bonds_to_insulator_anions": 1.938, "bonds_to_insulator_cations": 0.062, "bonds_along_the_face": 0.0, "share_with_under_four_bonds": 0.125}, "largest_force_left_ev_angstrom": 0.079, "quench_ps": 13.8, "structure_from_learned_potential": {"lattice_angstrom": [[11.106, 0.0, 0.0], [0.0, 11.106, 0.0], [0.0, 0.0, 32.126]], "sites_fractional": [["Si", 0.0102, 0.0157, 0.4337], ["Ge", 0.2203, 0.218, 0.4273], ["Si", 0.9774, 0.4432, 0.4586], ["Ge", 0.2931, 0.797, 0.4289], ["Si", 0.4552, 0.977, 0.4345], ["Ge", 0.7647, 0.2808, 0.4246], ["Si", 0.5244, 0.5158, 0.441], ["Ge", 0.7328, 0.7241, 0.4306], ["Si", 0.1053, 0.3867, 0.3962], ["Ge", 0.3712, 0.1144, 0.3848], ["Si", 0.1204, 0.8768, 0.3896], ["Ge", 0.3905, 0.6281, 0.3924], ["Si", 0.6119, 0.3858, 0.3876], ["Ge", 0.8904, 0.1356, 0.3873], ["Si", 0.615, 0.88, 0.3939], ["Ge", 0.8883, 0.6129, 0.3896], ["Si", 0.0097, 0.2596, 0.3453], ["Ge", 0.2392, 0.9959, 0.3433], ["Si", 0.0017, 0.7493, 0.3464], ["Ge", 0.247, 0.5045, 0.3509], ["Si", 0.5003, 0.249, 0.3462], ["Ge", 0.7481, 0.004, 0.3492], ["Si", 0.5073, 0.752, 0.3466], ["Ge", 0.7467, 0.5034, 0.3454], ["Si", 0.1223, 0.125, 0.3025], ["Ge", 0.3778, 0.375, 0.3025], ["Si", 0.1223, 0.625, 0.3025], ["Ge", 0.3778, 0.875, 0.3025], ["Si", 0.6223, 0.125, 0.3025], ["Ge", 0.8778, 0.375, 0.3025], ["Si", 0.6223, 0.625, 0.3025], ["Ge", 0.8778, 0.875, 0.3025], ["Si", 0.0027, 0.0, 0.2593], ["Ge", 0.2472, 0.25, 0.2593], ["Si", 0.0027, 0.5, 0.2593], ["Ge", 0.2472, 0.75, 0.2593], ["Si", 0.5027, 0.0, 0.2593], ["Ge", 0.7472, 0.25, 0.2593], ["Si", 0.5027, 0.5, 0.2593], ["Ge", 0.7472, 0.75, 0.2593], ["Si", 0.1223, 0.375, 0.2161], ["Ge", 0.3778, 0.125, 0.2161], ["Si", 0.1223, 0.875, 0.2161], ["Ge", 0.3778, 0.625, 0.2161], ["Si", 0.6223, 0.375, 0.2161], ["Ge", 0.8778, 0.125, 0.2161], ["Si", 0.6223, 0.875, 0.2161], ["Ge", 0.8778, 0.625, 0.2161], ["Si", 0.0027, 0.25, 0.1728], ["Ge", 0.2472, 0.0, 0.1728], ["Si", 0.0027, 0.75, 0.1728], ["Ge", 0.2472, 0.5, 0.1728], ["Si", 0.5027, 0.25, 0.1728], ["Ge", 0.7472, 0.0, 0.1728], ["Si", 0.5027, 0.75, 0.1728], ["Ge", 0.7472, 0.5, 0.1728], ["Si", 0.1223, 0.125, 0.1296], ["Ge", 0.3778, 0.375, 0.1296], ["Si", 0.1223, 0.625, 0.1296], ["Ge", 0.3778, 0.875, 0.1296], ["Si", 0.6223, 0.125, 0.1296], ["Ge", 0.8778, 0.375, 0.1296], ["Si", 0.6223, 0.625, 0.1296], ["Ge", 0.8778, 0.875, 0.1296], ["Si", 0.0055, 0.005, 0.0868], ["Ge", 0.2503, 0.2403, 0.0851], ["Si", 0.0087, 0.4989, 0.0853], ["Ge", 0.2538, 0.7408, 0.0862], ["Si", 0.5091, 0.9975, 0.0857], ["Ge", 0.7461, 0.2521, 0.0864], ["Si", 0.5065, 0.5037, 0.0868], ["Ge", 0.7518, 0.7444, 0.0837], ["Si", 0.1254, 0.3669, 0.0428], ["Ge", 0.3958, 0.1264, 0.0411], ["Si", 0.1368, 0.8805, 0.0478], ["Ge", 0.3883, 0.6207, 0.0406], ["Si", 0.6325, 0.389, 0.0437], ["Ge", 0.8842, 0.1374, 0.0444], ["Si", 0.6258, 0.8735, 0.0407], ["Ge", 0.8997, 0.6317, 0.0395], ["Si", 0.9884, 0.2665, 0.997], ["Ge", 0.2861, 0.9685, 0.0015], ["Si", 0.0082, 0.7878, 0.0014], ["Ge", 0.2809, 0.4613, 0.0014], ["Si", 0.5054, 0.2753, 0.0024], ["Ge", 0.7822, 0.9883, 0.0032], ["Si", 0.5013, 0.7545, 0.9965], ["Ge", 0.7847, 0.4888, 0.9962], ["O", 0.3655, 0.8133, 0.5843], ["Al", 0.8077, 0.9204, 0.7649], ["O", 0.4764, 0.444, 0.4795], ["O", 0.0027, 0.5805, 0.4802], ["Al", 0.02, 0.0796, 0.7064], ["Al", 0.2064, 0.7071, 0.8281], ["O", 0.0891, 0.751, 0.9606], ["O", 0.6988, 0.2149, 0.7033], ["Al", 0.9423, 0.6812, 0.6803], ["Mg", 0.7058, 0.3111, 0.5796], ["O", 0.7124, 0.1891, 0.4639], ["O", 0.0123, 0.542, 0.9112], ["O", 0.5722, 0.9194, 0.8438], ["O", 0.6669, 0.8543, 0.9153], ["Al", 0.706, 0.5435, 0.5739], ["O", 0.5949, 0.1579, 0.541], ["O", 0.5948, 0.1969, 0.8222], ["Al", 0.5848, 0.2112, 0.664], ["O", 0.2074, 0.9804, 0.9529], ["O", 0.4179, 0.6088, 0.5367], ["O", 0.9014, 0.8831, 0.9888], ["O", 0.3137, 0.9235, 0.6618], ["Al", 0.8453, 0.9015, 0.5088], ["Al", 0.9749, 0.9721, 0.8421], ["Al", 0.2506, 0.8165, 0.6232], ["O", 0.7318, 0.7919, 0.7862], ["Al", 0.0803, 0.8328, 0.5573], ["O", 0.5428, 0.076, 0.9072], ["Al", 0.1101, 0.8901, 0.7712], ["O", 0.9837, 0.5212, 0.8018], ["O", 0.6264, 0.6795, 0.5838], ["Al", 0.8428, 0.4659, 0.814], ["O", 0.1367, 0.2947, 0.8207], ["Mg", 0.626, 0.057, 0.7314], ["Mg", 0.6892, 0.7812, 0.6259], ["O", 0.1654, 0.1488, 0.8833], ["Al", 0.7096, 0.6935, 0.9236], ["O", 0.6647, 0.1866, 0.6182], ["O", 0.9477, 0.1311, 0.8321], ["O", 0.4975, 0.9982, 0.7711], ["O", 0.1159, 0.9483, 0.5237], ["O", 0.7704, 0.4535, 0.6153], ["O", 0.2447, 0.6615, 0.6324], ["Al", 0.7004, 0.8229, 0.8414], ["O", 0.2221, 0.7113, 0.4669], ["Al", 0.123, 0.4384, 0.7978], ["O", 0.8396, 0.4162, 0.4451], ["O", 0.0734, 0.9358, 0.7161], ["O", 0.2624, 0.9395, 0.7519], ["O", 0.3378, 0.0598, 0.533], ["O", 0.2066, 0.5001, 0.9559], ["O", 0.4856, 0.0727, 0.47], ["O", 0.8138, 0.4418, 0.8664], ["Al", 0.8918, 0.6651, 0.5125], ["O", 0.7581, 0.9337, 0.7136], ["O", 0.7741, 0.0357, 0.9493], ["Al", 0.5084, 0.6974, 0.6981], ["O", 0.7519, 0.2358, 0.8988], ["O", 0.1398, 0.6876, 0.5476], ["Mg", 0.1168, 0.3305, 0.6971], ["Al", 0.4577, 0.4521, 0.5407], ["O", 0.7577, 0.0037, 0.5364], ["O", 0.0918, 0.6741, 0.7031], ["O", 0.7487, 0.0595, 0.7808], ["O", 0.8365, 0.2391, 0.5427], ["O", 0.4403, 0.5598, 0.6831], ["O", 0.0565, 0.1783, 0.9655], ["Al", 0.9241, 0.4307, 0.6266], ["Al", 0.2402, 0.3246, 0.5208], ["O", 0.0078, 0.3777, 0.5862], ["O", 0.7209, 0.5561, 0.7971], ["Al", 0.8214, 0.9431, 0.6631], ["O", 0.8972, 0.37, 0.9734], ["O", 0.2646, 0.3805, 0.8845], ["O", 0.1107, 0.7299, 0.7838], ["O", 0.3837, 0.8384, 0.9792], ["Al", 0.8344, 0.9147, 0.9135], ["Al", 0.1592, 0.6123, 0.5009], ["O", 0.7253, 0.9522, 0.6205], ["O", 0.9884, 0.9843, 0.9026], ["O", 0.9292, 0.8006, 0.5399], ["Al", 0.2774, 0.2337, 0.8499], ["O", 0.1345, 0.9458, 0.8294], ["Al", 0.5233, 0.3277, 0.8027], ["Al", 0.859, 0.1688, 0.7868], ["Al", 0.0406, 0.6105, 0.7523], ["Al", 0.4497, 0.1684, 0.5138], ["O", 0.6386, 0.6045, 0.7153], ["O", 0.8097, 0.3103, 0.8042], ["O", 0.6258, 0.6181, 0.4506], ["O", 0.4525, 0.583, 0.8468], ["O", 0.9429, 0.3326, 0.6717], ["O", 0.2846, 0.2339, 0.477], ["O", 0.3249, 0.8166, 0.8172], ["Al", 0.0216, 0.6978, 0.9132], ["O", 0.2257, 0.4364, 0.6663], ["O", 0.2185, 0.4779, 0.5196], ["O", 0.9073, 0.0784, 0.668], ["Al", 0.7138, 0.2998, 0.8522], ["Al", 0.398, 0.8717, 0.7698], ["Mg", 0.2725, 0.5903, 0.5742], ["O", 0.3681, 0.8938, 0.8936], ["O", 0.7973, 0.7651, 0.4805], ["Al", 0.5459, 0.4618, 0.7089], ["Al", 0.5202, 0.0586, 0.8211], ["O", 0.5159, 0.0748, 0.6815], ["O", 0.5434, 0.8083, 0.6614], ["O", 0.3971, 0.357, 0.9833], ["Al", 0.1013, 0.0731, 0.9279], ["O", 0.5881, 0.6857, 0.9639], ["O", 0.8238, 0.5611, 0.5407], ["Al", 0.6511, 0.053, 0.5853], ["O", 0.6782, 0.6779, 0.8675], ["Al", 0.1847, 0.0806, 0.5142], ["O", 0.5032, 0.35, 0.669], ["Al", 0.4747, 0.9503, 0.6508], ["Al", 0.3465, 0.4717, 0.8475], ["Al", 0.7365, 0.149, 0.5141], ["O", 0.3801, 0.4621, 0.5951], ["O", 0.1167, 0.4602, 0.7442], ["O", 0.937, 0.1813, 0.7385], ["O", 0.1494, 0.7349, 0.8806], ["O", 0.3738, 0.3328, 0.82], ["Al", 0.2267, 0.992, 0.7015], ["O", 0.7698, 0.5363, 0.9422], ["Al", 0.4178, 0.9413, 0.5561], ["Al", 0.1377, 0.4356, 0.9128], ["O", 0.8293, 0.9069, 0.8565], ["Al", 0.8486, 0.2196, 0.6897], ["O", 0.5399, 0.3903, 0.7553], ["O", 0.6063, 0.2164, 0.9738], ["O", 0.1632, 0.1426, 0.6973], ["Al", 0.6639, 0.1453, 0.9296], ["O", 0.8708, 0.7527, 0.919], ["O", 0.3918, 0.3014, 0.5376], ["O", 0.9927, 0.5629, 0.6474], ["Al", 0.9874, 0.2921, 0.5429], ["O", 0.3604, 0.09, 0.8377], ["O", 0.1239, 0.0954, 0.4542], ["O", 0.5185, 0.8594, 0.5265], ["O", 0.597, 0.4051, 0.8444], ["O", 0.5005, 0.0015, 0.599], ["Al", 0.7385, 0.6548, 0.7547], ["O", 0.1126, 0.8695, 0.6086], ["O", 0.8863, 0.6465, 0.733], ["O", 0.0202, 0.346, 0.4915], ["Al", 0.8873, 0.434, 0.9143], ["Al", 0.5268, 0.9261, 0.8976], ["O", 0.8516, 0.7855, 0.6565], ["O", 0.9142, 0.9778, 0.468], ["Al", 0.6061, 0.5613, 0.8397], ["Mg", 0.2503, 0.8138, 0.9292], ["O", 0.2204, 0.5447, 0.8239], ["Al", 0.1507, 0.5771, 0.6631], ["O", 0.6077, 0.4343, 0.5554], ["Al", 0.2884, 0.9474, 0.8484], ["O", 0.4536, 0.7545, 0.7429], ["O", 0.0146, 0.3315, 0.8989], ["Al", 0.4977, 0.728, 0.5546], ["Al", 0.0427, 0.2286, 0.859], ["O", 0.9548, 0.9271, 0.7856], ["Al", 0.3786, 0.4482, 0.6477], ["O", 0.1332, 0.2129, 0.5397]]}, "structure_after_r2scan": {"lattice_angstrom": [[11.106, 0.0, 0.0], [0.0, 11.106, 0.0], [0.0, 0.0, 32.126]], "sites_fractional": [["Si", 0.0137, 0.0049, 0.4253], ["Ge", 0.2173, 0.2098, 0.4282], ["Si", 0.9778, 0.4314, 0.4595], ["Ge", 0.2929, 0.7924, 0.4296], ["Si", 0.4549, 0.9737, 0.4358], ["Ge", 0.7626, 0.2799, 0.4275], ["Si", 0.5145, 0.5095, 0.4391], ["Ge", 0.7205, 0.7199, 0.4311], ["Si", 0.1096, 0.3804, 0.3966], ["Ge", 0.3727, 0.1121, 0.3858], ["Si", 0.1305, 0.8722, 0.3869], ["Ge", 0.3873, 0.627, 0.392], ["Si", 0.6072, 0.3758, 0.3896], ["Ge", 0.8826, 0.1341, 0.3877], ["Si", 0.6116, 0.8783, 0.3926], ["Ge", 0.8643, 0.6273, 0.3837], ["Si", 0.0056, 0.2565, 0.3459], ["Ge", 0.2429, 0.9965, 0.342], ["Si", 0.0062, 0.7481, 0.3458], ["Ge", 0.2469, 0.5024, 0.3504], ["Si", 0.4981, 0.2463, 0.3457], ["Ge", 0.7461, 0.0016, 0.3485], ["Si", 0.5042, 0.7483, 0.3459], ["Ge", 0.7388, 0.4917, 0.345], ["Si", 0.1223, 0.125, 0.3025], ["Ge", 0.3778, 0.375, 0.3025], ["Si", 0.1223, 0.625, 0.3025], ["Ge", 0.3778, 0.875, 0.3025], ["Si", 0.6223, 0.125, 0.3025], ["Ge", 0.8778, 0.375, 0.3025], ["Si", 0.6223, 0.625, 0.3025], ["Ge", 0.8778, 0.875, 0.3025], ["Si", 0.0027, 0.0, 0.2593], ["Ge", 0.2472, 0.25, 0.2593], ["Si", 0.0027, 0.5, 0.2593], ["Ge", 0.2472, 0.75, 0.2593], ["Si", 0.5027, 0.0, 0.2593], ["Ge", 0.7472, 0.25, 0.2593], ["Si", 0.5027, 0.5, 0.2593], ["Ge", 0.7472, 0.75, 0.2593], ["Si", 0.1223, 0.375, 0.2161], ["Ge", 0.3778, 0.125, 0.2161], ["Si", 0.1223, 0.875, 0.2161], ["Ge", 0.3778, 0.625, 0.2161], ["Si", 0.6223, 0.375, 0.2161], ["Ge", 0.8778, 0.125, 0.2161], ["Si", 0.6223, 0.875, 0.2161], ["Ge", 0.8778, 0.625, 0.2161], ["Si", 0.0027, 0.25, 0.1728], ["Ge", 0.2472, 0.0, 0.1728], ["Si", 0.0027, 0.75, 0.1728], ["Ge", 0.2472, 0.5, 0.1728], ["Si", 0.5027, 0.25, 0.1728], ["Ge", 0.7472, 0.0, 0.1728], ["Si", 0.5027, 0.75, 0.1728], ["Ge", 0.7472, 0.5, 0.1728], ["Si", 0.1223, 0.125, 0.1296], ["Ge", 0.3778, 0.375, 0.1296], ["Si", 0.1223, 0.625, 0.1296], ["Ge", 0.3778, 0.875, 0.1296], ["Si", 0.6223, 0.125, 0.1296], ["Ge", 0.8778, 0.375, 0.1296], ["Si", 0.6223, 0.625, 0.1296], ["Ge", 0.8778, 0.875, 0.1296], ["Si", 0.0033, 0.0056, 0.0873], ["Ge", 0.2491, 0.2401, 0.0848], ["Si", 0.0067, 0.4988, 0.0856], ["Ge", 0.252, 0.7419, 0.0871], ["Si", 0.505, 0.9998, 0.0857], ["Ge", 0.7435, 0.2532, 0.0875], ["Si", 0.5025, 0.5056, 0.0873], ["Ge", 0.7492, 0.7445, 0.0847], ["Si", 0.1194, 0.3647, 0.0428], ["Ge", 0.3911, 0.1256, 0.039], ["Si", 0.1317, 0.878, 0.0485], ["Ge", 0.3792, 0.6188, 0.0408], ["Si", 0.6245, 0.3857, 0.0453], ["Ge", 0.8765, 0.1347, 0.0451], ["Si", 0.6183, 0.87, 0.0421], ["Ge", 0.8918, 0.6279, 0.0401], ["Si", 0.9782, 0.2643, 0.9982], ["Ge", 0.2765, 0.9671, 0.0013], ["Si", 0.9996, 0.7842, 0.0036], ["Ge", 0.2706, 0.4611, 0.001], ["Si", 0.4985, 0.2799, 0.0014], ["Ge", 0.774, 0.9818, 0.0058], ["Si", 0.4897, 0.7548, 0.9981], ["Ge", 0.7733, 0.485, 0.9983], ["O", 0.3556, 0.8022, 0.5885], ["Al", 0.7807, 0.9133, 0.7686], ["O", 0.465, 0.4442, 0.4789], ["O", 0.002, 0.5687, 0.4799], ["Al", 0.9942, 0.0767, 0.7093], ["Al", 0.1812, 0.7013, 0.8295], ["O", 0.0742, 0.7454, 0.9617], ["O", 0.6761, 0.2153, 0.7084], ["Al", 0.9191, 0.6787, 0.6826], ["Mg", 0.6967, 0.3061, 0.5832], ["O", 0.7121, 0.2172, 0.4731], ["O", 0.9945, 0.5395, 0.9124], ["O", 0.5485, 0.9254, 0.8478], ["O", 0.6484, 0.8481, 0.912], ["Al", 0.6983, 0.5375, 0.5754], ["O", 0.5974, 0.1355, 0.5461], ["O", 0.5621, 0.1912, 0.8206], ["Al", 0.5582, 0.2136, 0.6711], ["O", 0.1909, 0.9755, 0.954], ["O", 0.4105, 0.6015, 0.5393], ["O", 0.8952, 0.8812, 0.9911], ["O", 0.289, 0.9173, 0.6651], ["Al", 0.861, 0.8851, 0.4996], ["Al", 0.9529, 0.9674, 0.8435], ["Al", 0.2336, 0.8102, 0.6247], ["O", 0.7032, 0.7867, 0.7905], ["Al", 0.0837, 0.8275, 0.5527], ["O", 0.5071, 0.0553, 0.9255], ["Al", 0.0829, 0.8846, 0.7729], ["O", 0.9559, 0.5124, 0.8041], ["O", 0.6163, 0.6705, 0.5871], ["Al", 0.8163, 0.4555, 0.8175], ["O", 0.1108, 0.2887, 0.8225], ["Mg", 0.6043, 0.0526, 0.7353], ["Mg", 0.6707, 0.7828, 0.6273], ["O", 0.1427, 0.1433, 0.8844], ["Al", 0.6923, 0.6882, 0.925], ["O", 0.6349, 0.1967, 0.6246], ["O", 0.9255, 0.1258, 0.8339], ["O", 0.4714, 0.9861, 0.7718], ["O", 0.1193, 0.9427, 0.5184], ["O", 0.7596, 0.4475, 0.6168], ["O", 0.222, 0.656, 0.634], ["Al", 0.6742, 0.8209, 0.8476], ["O", 0.2193, 0.6954, 0.4637], ["Al", 0.0961, 0.4322, 0.8], ["O", 0.8466, 0.4219, 0.4375], ["O", 0.0461, 0.9306, 0.7169], ["O", 0.2334, 0.9369, 0.7543], ["O", 0.3361, 0.0521, 0.5346], ["O", 0.193, 0.4995, 0.9558], ["O", 0.491, 0.0684, 0.4712], ["O", 0.7895, 0.4233, 0.8701], ["Al", 0.8887, 0.6505, 0.512], ["O", 0.734, 0.929, 0.7167], ["O", 0.7553, 0.0245, 0.952], ["Al", 0.4856, 0.6966, 0.6988], ["O", 0.7176, 0.1933, 0.893], ["O", 0.1454, 0.6812, 0.5458], ["Mg", 0.0975, 0.3255, 0.6996], ["Al", 0.4523, 0.4457, 0.54], ["O", 0.7799, 0.9925, 0.5221], ["O", 0.0683, 0.6698, 0.7056], ["O", 0.7234, 0.053, 0.7842], ["O", 0.832, 0.2268, 0.5517], ["O", 0.4213, 0.5603, 0.6814], ["O", 0.0425, 0.1762, 0.9658], ["Al", 0.9122, 0.4257, 0.6286], ["Al", 0.2413, 0.3118, 0.5241], ["O", 0.003, 0.3763, 0.5892], ["O", 0.6971, 0.5481, 0.8001], ["Al", 0.7981, 0.9424, 0.6666], ["O", 0.8841, 0.3668, 0.975], ["O", 0.2435, 0.3728, 0.8861], ["O", 0.0835, 0.7245, 0.7859], ["O", 0.3722, 0.8367, 0.9796], ["Al", 0.8166, 0.911, 0.9145], ["Al", 0.1608, 0.6008, 0.5001], ["O", 0.7036, 0.9565, 0.6227], ["O", 0.9691, 0.9795, 0.9043], ["O", 0.9382, 0.7876, 0.5337], ["Al", 0.2525, 0.2281, 0.8512], ["O", 0.1103, 0.9402, 0.8304], ["Al", 0.4947, 0.3253, 0.8039], ["Al", 0.834, 0.162, 0.7895], ["Al", 0.0147, 0.6049, 0.7546], ["Al", 0.4553, 0.1523, 0.5171], ["O", 0.6124, 0.6052, 0.7189], ["O", 0.7801, 0.3026, 0.8055], ["O", 0.6202, 0.6079, 0.4486], ["O", 0.4275, 0.5764, 0.8473], ["O", 0.9234, 0.329, 0.6743], ["O", 0.2688, 0.2123, 0.4802], ["O", 0.2995, 0.8096, 0.818], ["Al", 0.0024, 0.6953, 0.9149], ["O", 0.205, 0.4334, 0.6687], ["O", 0.2131, 0.462, 0.5175], ["O", 0.8805, 0.0788, 0.6712], ["Al", 0.6841, 0.2851, 0.8528], ["Al", 0.3678, 0.8643, 0.7704], ["Mg", 0.2642, 0.5845, 0.5766], ["O", 0.3435, 0.8837, 0.8939], ["O", 0.7926, 0.7459, 0.4794], ["Al", 0.5183, 0.4653, 0.7116], ["Al", 0.4915, 0.0523, 0.8204], ["O", 0.4931, 0.0737, 0.6863], ["O", 0.525, 0.8098, 0.6635], ["O", 0.389, 0.3608, 0.9826], ["Al", 0.0833, 0.0671, 0.9293], ["O", 0.5731, 0.6867, 0.9645], ["O", 0.8167, 0.5546, 0.5423], ["Al", 0.6154, 0.0633, 0.5964], ["O", 0.6559, 0.667, 0.8699], ["Al", 0.185, 0.0794, 0.5129], ["O", 0.4751, 0.3483, 0.674], ["Al", 0.4481, 0.9486, 0.6568], ["Al", 0.3207, 0.4661, 0.8487], ["Al", 0.7422, 0.1389, 0.5182], ["O", 0.3608, 0.4476, 0.5958], ["O", 0.0914, 0.4559, 0.7465], ["O", 0.9127, 0.1781, 0.7417], ["O", 0.127, 0.732, 0.8816], ["O", 0.3452, 0.3283, 0.8203], ["Al", 0.1987, 0.9873, 0.7038], ["O", 0.7549, 0.5323, 0.9445], ["Al", 0.404, 0.933, 0.5611], ["Al", 0.119, 0.4314, 0.9143], ["O", 0.8105, 0.9002, 0.858], ["Al", 0.8254, 0.2207, 0.6936], ["O", 0.5096, 0.3966, 0.7582], ["O", 0.6036, 0.2353, 0.9713], ["O", 0.1381, 0.1383, 0.7002], ["Al", 0.6396, 0.1304, 0.9331], ["O", 0.8516, 0.7491, 0.9217], ["O", 0.3968, 0.2906, 0.5364], ["O", 0.9718, 0.5614, 0.6493], ["Al", 0.9814, 0.2845, 0.5473], ["O", 0.3356, 0.0833, 0.8392], ["O", 0.1139, 0.0913, 0.4495], ["O", 0.5122, 0.856, 0.5336], ["O", 0.5712, 0.3963, 0.8467], ["O", 0.4691, 0.0053, 0.6056], ["Al", 0.7141, 0.6505, 0.7587], ["O", 0.1067, 0.8699, 0.6039], ["O", 0.8607, 0.643, 0.7351], ["O", 0.9931, 0.331, 0.4937], ["Al", 0.8712, 0.4336, 0.9163], ["Al", 0.4993, 0.9204, 0.9012], ["O", 0.8317, 0.7863, 0.6583], ["O", 0.9254, 0.929, 0.4533], ["Al", 0.581, 0.5531, 0.842], ["Mg", 0.2303, 0.8068, 0.9311], ["O", 0.1932, 0.5389, 0.8261], ["Al", 0.129, 0.5737, 0.6658], ["O", 0.6007, 0.4281, 0.5561], ["Al", 0.2631, 0.9398, 0.8496], ["O", 0.4137, 0.7492, 0.741], ["O", 0.9947, 0.3282, 0.9011], ["Al", 0.488, 0.7206, 0.5586], ["Al", 0.0184, 0.2235, 0.8614], ["O", 0.9295, 0.9227, 0.787], ["Al", 0.3567, 0.4432, 0.6489], ["O", 0.1282, 0.2064, 0.5423]]}, "definitions": "The barrier for holes is the channel's valence edge less the insulator's, and that for electrons is the insulator's conduction edge less the channel's. By our own rule, the glass's valence edge passes over one filled level for every 20 anions, which in oxides usually puts it 0.2 to 0.7 eV under the highest, and with nitrogen can put it further. Its conduction edge passes over up to as many empty levels that are spread over fewer than ten atoms.", "run_times": ["r²SCAN and HSE06 on the channel's crystal in our DFT code (8 atoms): 40 s on 16 vCPUs (AMD EPYC).", "melt, quench and vibrations of the glass with PET-MAD, 6 runs (125 atoms): 3,907 to 4,171 s each on 4 vCPUs (AMD EPYC).", "r²SCAN relaxation of the glass in our DFT code, 6 runs (125 atoms): 93 to 195 s each on 16 vCPUs (AMD EPYC).", "levels of the glass in our DFT code, once with HSE06 and twice with dielectric-dependent PBE0, 6 runs (125 atoms): 194 to 330 s each on 16 vCPUs (AMD EPYC).", "melt and quench of the insulator on the channel with PET-MAD, 10 runs (251 atoms): 583 to 1,662 s each on 16 vCPUs (AMD EPYC, Intel Xeon).", "r²SCAN relaxation of the stack in our DFT code, 10 runs (251 atoms): 136 to 243 s each on 16 vCPUs (AMD EPYC, Intel Xeon)."]}